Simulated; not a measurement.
{"formula": "LaCeCu2O2Te2", "space_group": "Pm", "property": "relaxed structure and formation energy", "method": {"name": "r²SCAN", "program": "dft", "known_error": "On compounds other than oxides and halides in our tests, it missed measured formation enthalpies by 0.06 eV per atom and volumes by 1.6% on average. Its competing phases and elements may have used any of our builds. Put on one zero, their energies agreed within 0.13 meV per atom in nine of ten, but about one magnetic run in fifty ended in another state."}, "notes": ["A learned potential took the relaxation's first steps, and DFT finished it. No distortion of lower symmetry was looked for, except any that an order of spins or orbitals brings, so the crystal may be unstable against one.", "The values with spin–orbit coupling rest on a further run, with no atom moved and the spins started along c. All the others leave it out.", "The hull is built from a list of measured and predicted phases of these elements, in the same method. Most of those were relaxed by a learned potential and then loosely by DFT, which in a few left the potential's cell as it was.", "In our tests the cohesive energies of 22 transition metals missed by 0.4 eV per atom on average, and a compound carries its elements' errors in proportion.", "A label such as Cu1 counts that element's sites, in the structure's order.", "Our list of phases has no other structure of this formula, so none was compared.", "r²SCAN leaves the 4f electron of trivalent Ce at the Fermi level, which can make an insulator a metal. A partly filled 4f shell has several states in r²SCAN, and a calculation can end in one that is up to 0.1 eV per atom above the lowest.", "Beside the open 4f shell of trivalent Ce, Eu or Yb, the gap in r²SCAN usually opens at the 4f levels, and was 4 to 8 times too narrow in our tests on five oxides.", "r²SCAN can choose the wrong magnetic order, or give one to a crystal that really has none.", "The moment on Ce is the spin alone, without the orbital moment, which opposes the spin and is usually larger."], "caution": "Some of these results are doubtful; see the notes after them.", "structure": {"cell": {"a": 4.169, "b": 4.159, "c": 9.347, "beta": 91.57}, "sites": [["La", "1a", 0, 0, 0], ["Ce", "1b", 0.4767, 0.5, 0.7488], ["Cu", "1a", 0.4514, 0, 0.3739], ["Cu", "1b", 0.0333, 0.5, 0.3766], ["O", "1a", 0.4921, 0, 0.8729], ["O", "1b", 0.992, 0.5, 0.8712], ["Te", "1a", 0.9722, 0, 0.5489], ["Te", "1b", 0.5125, 0.5, 0.2009]], "relaxed_in": "r²SCAN", "before_relaxation": {"source": "a calculated one from the Open Quantum Materials Database", "space_group": "P4mm", "cell": {"a": 4.161, "c": 9.365}, "sites": [["La", "1a", 0, 0, 0], ["Ce", "1b", 0.5, 0.5, 0.2538], ["Cu", "2c", 0.5, 0, 0.6264], ["O", "2c", 0.5, 0, 0.1251], ["Te", "1a", 0, 0, 0.4492], ["Te", "1b", 0.5, 0.5, 0.8012]]}}, "values": {"formation_energy_eV_per_atom": -2.052, "energy_above_hull_meV_per_atom": 12, "cohesive_energy_eV_per_atom": 5.29, "band_gap_eV": 0.57, "gap_is_direct": true, "least_direct_gap_eV": 0.57, "density_g_per_cm3": 7.11, "volume_Å3_per_atom": 20.25, "magnetic_order": "ferromagnetic", "kind_of_order_is_decided_in_this_method": false, "net_moment_μB_per_formula_unit": 1.0, "formation_energy_with_spin_orbit_eV_per_atom": -2.046, "band_gap_with_spin_orbit_eV": 0.54, "dimensions_of_bonding": 3, "is_polar": true, "nearest_neighbours_Å": {"Ce–O": 2.35, "La–O": 2.4, "Cu–Te": 2.62}, "neighbours": {"La": "4 O at 2.40 Å and 4 Te at 3.49 Å [LaO₄Te₄ square antiprism; 1 more Te at 4.21 Å]", "Ce": "4 O (1 at 2.35, 2 at 2.38 and 1 at 2.41 Å) and 4 Te (2 at 3.47 and 2 at 3.51 Å) [CeO₄Te₄ square antiprism; 1 more Te at 4.22 Å]", "Cu1 and Cu2": "4 Te at 2.62 to 2.69 Å and 4 Cu (2 at 2.71 and 2 at 3.19 Å) [CuTe₄ tetrahedron, angles 103 to 118°]", "O1 and O2": "2 Ce at 2.35 to 2.41 Å and 2 La at 2.40 Å", "Te1": "4 Cu (1 at 2.62, 2 at 2.65 and 1 at 2.68 Å) and 4 Ce (2 at 3.47 and 2 at 3.51 Å)", "Te2": "4 Cu (1 at 2.62, 2 at 2.65 and 1 at 2.69 Å) and 4 La at 3.49 Å"}, "shortest_distances_of_other_pairs_Å": {"La–Ce": 3.75, "Ce–Cu": 3.89, "La–Cu": 3.92}, "lowest_mixture_of_other_formulas": [{"formula": "Cu7Te4", "space_group": "P-3m1", "share_of_atoms": 0.344, "formation_energy_eV_per_atom": -0.081, "structure_is_from": "OQMD"}, {"formula": "Ce2O2Te", "space_group": "I4/mmm", "share_of_atoms": 0.312, "formation_energy_eV_per_atom": -3.214, "structure_is_from": "the Materials Project"}, {"formula": "La2O2Te", "space_group": "I4/mmm", "share_of_atoms": 0.312, "formation_energy_eV_per_atom": -3.302, "structure_is_from": "the Materials Project"}, {"formula": "Cu", "share_of_atoms": 0.031}], "energy_above_that_mixture_meV_per_atom": 12}, "notes_on_the_results": {"notes": ["The crystal's relaxation began in space group P4mm with 8 atoms in the primitive cell, and didn't keep that symmetry.", "Through its 4 O and 4 Te, La shares faces with 4 La, edges with 4 Ce and 4 Cu, and corners with 4 La and 8 Cu. Through its 4 O and 4 Te, Ce shares faces with 4 Ce, edges with 4 La and 4 Cu, and corners with 4 Ce and 8 Cu. Through its 4 Te, each Cu shares edges with 2 La, 2 Ce and 4 Cu, and corners with 4 La, 4 Ce and 4 Cu (Cu–Te–Cu 103 to 104°).", "The formation energy is relative to double hcp La, fcc Ce, fcc Cu, O₂ molecules and trigonal Te.", "The magnetic order is undecided, since the lowest states are too close to rank with confidence.", "The band gap is direct, at Γ. Both edges of the gap belong to the majority spin.", "The search for the ground state has two passes, and its times and messages cover both. That descent is used where it ends clearly lower. The competing phases had no such descent, so a magnetic one may have a lower state too, which would raise the crystal against it.", "The filling of the orbitals can lower the symmetry, and so split sites and k-points that would be equivalent. The space group, polarity and names of k-points here are those of the structure with any slight distortion averaged out."]}, "run_times": {"relaxation_and_ground_state": ["The learned potential PET-MAD, first guess at the structure, which DFT may not use (8 atoms): 12 s on 4 vCPUs (AMD EPYC).", "r²SCAN single point, 23 runs (spin-polarised): from 34 s (8 atoms, 72 k-points, light settings) to 13 min (16 atoms, 36 k-points, light settings) on 4 vCPUs (Intel Xeon), summing to 62 min.", "r²SCAN single point, 8 runs (spin-polarised): from 41 s (16 atoms, 200 k-points) to 19 min (32 atoms, 100 k-points) on 16 vCPUs, summing to 42 min.", "r²SCAN relaxation, 4 runs (spin-polarised): from 97 s (16 atoms, 72 k-points, 2 steps) to 3.3 min (32 atoms, 40 k-points, 2 steps) on 16 vCPUs (Intel Xeon), summing to 10 min.", "r²SCAN relaxation, 2 runs (spin-polarised): 5.2 min (8 atoms, 147 k-points, 10 steps) and 7.5 min (16 atoms, 60 k-points, 2 steps) on 4 vCPUs (Intel Xeon).", "r²SCAN single point (8 atoms, 72 k-points, light settings): 18 s on 4 vCPUs (Intel Xeon).", "r²SCAN search for the lowest filling of the orbitals, 20 runs (spin-polarised): from 48 s (8 atoms, 72 k-points, light settings) to 18 min (32 atoms, 18 k-points, light settings) on 4 vCPUs (Intel Xeon), summing to 87 min.", "r²SCAN relaxation, 2 runs (spin-polarised): 4.8 min (8 atoms, 147 k-points, 8 steps) and 7.8 min (16 atoms, 60 k-points, 5 steps) on 4 vCPUs (Intel Xeon).", "r²SCAN relaxation (16 atoms, 120 k-points, spin-polarised, 5 steps): 7.8 min on 16 vCPUs (Intel Xeon).", "r²SCAN single point (8 atoms, 72 k-points, light settings): 16 s on 4 vCPUs (Intel Xeon).", "r²SCAN single point, with its SCF unconverged (16 atoms, 120 k-points, spin-polarised): 14 min on 4 vCPUs (Intel Xeon).", "r²SCAN relaxation, with its SCF unconverged (16 atoms, 120 k-points, spin-polarised): 11 min on 4 vCPUs (Intel Xeon).", "r²SCAN single point with band energies, 2 runs (8 atoms, 240 k-points, spin-polarised): 2.8 min (bands at 6 k-points) and 3.7 min (bands at 218 k-points) on 16 vCPUs (Intel Xeon).", "r²SCAN single point with band energies (8 atoms, 72 k-points, bands at 16 k-points, spin-polarised): 3.4 min on 4 vCPUs (Intel Xeon).", "r²SCAN search for the lowest filling of the orbitals with band energies, 3 runs (8 atoms, spin-polarised): from 5.3 min (240 k-points, bands at 6 k-points) to 9.0 min (72 k-points, bands at 16 k-points) on 4 vCPUs (Intel Xeon), summing to 20 min.", "r²SCAN+SOC single point with band energies, with its SCF unconverged (8 atoms, 72 k-points, bands at 16 k-points): 18 min on 4 vCPUs (Intel Xeon).", "r²SCAN+SOC search for the lowest filling of the orbitals with band energies (8 atoms, 72 k-points, bands at 16 k-points): 4.3 min on 4 vCPUs (Intel Xeon).", "Together these used 34 vCPU-hours."]}}